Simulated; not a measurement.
{"formula": "K2BeF4", "space_group": "Pnma", "property": "elastic stiffness", "method": {"name": "r²SCAN, from the stresses under strains of about 1% with the atoms relaxed, at 0 K", "program": "dft", "known_error": "In our tests of r²SCAN on semiconductors and insulators without moments, the bulk modulus was typically 6% from the measured one (167 crystals), and the shear modulus 4%, mostly too high (57)."}, "notes": ["The constants are the independent ones, in Voigt's notation, with x along a and y in the plane of a and b.", "The first three moduli are a polycrystal's, as Hill's means of Reuss's and Voigt's bounds, and they give the sound speeds and the Debye temperature. The hydrostatic bulk modulus is a single crystal's, in the limit of zero pressure. The minimum conductivity is Cahill's estimate of what vibrations alone would carry in the same solid fully disordered, at high temperature, and isn't the crystal's.", "An elastically stable crystal can still have unstable vibrations.", "The remaining notes are on the crystal's structure and ground state.", "The gap of a halide in r²SCAN is typically 25 to 35% too narrow, by our tests."], "caution": "The crystal's structure or ground state is in some doubt; see the notes after the results.", "values": {"bulk_modulus_GPa": 35.8, "shear_modulus_GPa": 18.8, "young_modulus_GPa": 48.0, "poisson_ratio": 0.28, "elastically_stable": true, "elastic_constants_GPa": {"C11": 71.2, "C12": 24.9, "C13": 25.0, "C22": 57.8, "C23": 19.0, "C33": 58.6, "C44": 13.3, "C55": 21.9, "C66": 21.0}, "density_g_per_cm3": 2.7, "hydrostatic_bulk_modulus_GPa": 35.4, "bulk_modulus_bounds_GPa": [35.4, 36.2], "shear_modulus_bounds_GPa": [18.5, 19.2], "universal_anisotropy_index": 0.21, "bulk_over_shear_modulus": 1.9, "young_moduli_along_x_y_z_GPa": [55.1, 47.0, 47.7], "linear_compressibilities_along_x_y_z_per_TPa": [6.42, 11.0, 10.8], "longitudinal_sound_speed_km_per_s": 4.75, "transverse_sound_speed_km_per_s": 2.64, "mean_sound_speed_km_per_s": 2.94, "debye_temperature_K": 360, "minimum_lattice_thermal_conductivity_W_per_m_K": 0.95}, "structure": {"cell": {"a": 7.285, "b": 5.614, "c": 9.803}, "sites": [["K", "4c", 0.0143, 0.25, 0.1907], ["K", "4c", 0.3425, 0.25, 0.9076], ["Be", "4c", 0.2657, 0.25, 0.5799], ["F", "4c", 0.1919, 0.25, 0.4308], ["F", "4c", 0.4772, 0.25, 0.5856], ["F", "8d", 0.1893, 0.0252, 0.6517]], "relaxed_in": "r²SCAN", "starting_structure": "a calculated one from the Materials Project"}, "ground_state": {"method": "r²SCAN", "program": "dft", "energy_above_hull_meV_per_atom": 0, "magnetic_order": "none"}, "notes_on_the_results": {"notes": ["The remaining notes are on the crystal's structure and ground state.", "The crystal's relaxation began in space group Pna2_1 with 28 atoms in the primitive cell, and ended within 0.03 Å of the higher symmetry of space group Pnma.", "Learned potentials relaxed some other structures of this formula and put them higher, and DFT didn't calculate them, so one may still be lower."]}, "run_times": {"this_property": ["r²SCAN relaxation in a fixed cell for the elastic constants, 7 runs (28 atoms, 48 k-points): from 8 s (1 step) to 39 s (4 steps) on 16 vCPUs, summing to 3.3 min."]}}